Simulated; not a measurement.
{"formula": "BaZn2(BO3)2", "space_group": "P2_12_12_1", "property": "lattice thermal conductivity", "of": {"temperature_K": 600}, "method": {"name": "the phonons' Boltzmann equation with three-phonon, four-phonon and isotope scattering, and wave-like tunnelling between branches, on forces from r²SCAN", "program": "The DFT code, phono3py 4.13 and FourPhonon 1.3, with our own scripts for the force constants", "known_error": "In our tests near 300 K, some in PBEsol, crystals that were too anharmonic for this method or had imaginary modes came out at 0.3 to 4 times the measured value."}, "notes": ["An element's sites are numbered in the order in which the structure lists them.", "Wavevectors q are in the reciprocal axes of the conventional cell.", "The remaining notes are on the crystal's structure and ground state.", "The gap in r²SCAN is typically 20 to 30% too narrow, by our tests."], "caution": "Some of these results are doubtful; see the notes after them.", "structure": {"cell": {"a": 4.922, "b": 9.307, "c": 12.131}, "sites": [["Ba", "4a", 0.0306, 0.1047, 0.271], ["Zn", "4a", 0.0473, 0.1302, 0.6052], ["Zn", "4a", 0.0497, 0.3417, 0.0314], ["B", "4a", 0.0303, 0.166, 0.8337], ["B", "4a", 0.0598, 0.4105, 0.5067], ["O", "4a", 0.0372, 0.8342, 0.9054], ["O", "4a", 0.0867, 0.9386, 0.0861], ["O", "4a", 0.0997, 0.5932, 0.748], ["O", "4a", 0.1219, 0.7495, 0.5926], ["O", "4a", 0.1692, 0.5394, 0.0128], ["O", "4a", 0.1922, 0.8335, 0.3425]], "relaxed_in": "r²SCAN", "starting_structure": "a measured one from the Crystallography Open Database"}, "values": {"conductivity_W_per_m_K": null}, "ground_state": {"method": "r²SCAN", "program": "dft", "energy_above_hull_meV_per_atom": 5, "magnetic_order": "none"}, "notes_on_the_results": {"notes": ["The conductivity isn't settled, since the calculation gives its phonons a mean width of 11.9% of their frequencies, which is too wide for the method, whose limit is 8%. That width may be the method's error, since the crystal has stiff bonds, with phonons up to 1401 cm⁻¹, and where such bonds swing, as in a molecular ion, this method can overstate four-phonon scattering. Without four-phonon scattering, whose calculated rates are unsure once they are so high, the mean width would be 5.2%. The fitted force constants give no imaginary phonon.", "The solution itself came to 0.75 W/(m K), as a mean over directions. That and the figures below may be far off, and count as no values. In our tests, crystals that were too anharmonic mostly came out at 0.4 to 0.9 times their measured conductivities, but CuI at 4 times. The force constants were fitted to the forces in 70 randomly displaced supercells, with Born charges found by perturbation theory with r²SCAN.", "By direction, the solution came to 0.79 W/(m K) along a, 0.68 along b and 0.77 along c.", "The heat capacity is 2.84 MJ/(m³ K). In displacements as large as classical thermal motion's, the cubic forces are 22% of the harmonic ones. The strongest bonds set that figure, which says little of a loosely held atom. Over all the modes, most of which carry little heat, the phonons' widths are on average 11.9% of their frequencies, and would be 5.2% without four-phonon scattering. Four-phonon collisions make 51% of the scattering of those that carry the heat.", "Half of the heat is carried by phonons below 43 cm⁻¹, and nine tenths below 174, in a spectrum that reaches 1401 and whose widest gap runs from 945 to 1158. Half is carried by free paths of over 2.6 nm, in modes that hold 0.32% of the heat capacity. Half is carried by phonons that are faster than 2.0 km/s, and half by those that live longer than 1.3 ps. These medians follow whichever modes still carry the heat, so more scattering can raise them.", "By frequency, in steps of 50 cm⁻¹ from zero, the shares of the heat are 54, 27, 8, 3, 1, 1, 1 and 1%, with 5% above 400. By branch, counted from the lowest at each wavevector, the first 6 carry 20, 23, 10, 10, 3 and 2%, and the other 126 together 33%.", "These are the 8 modes with the largest shares of the heat on this mesh of 105 wavevectors, each with its number of equivalent wavevectors, its frequency, speed and lifetime, and their joint share: branch 2 at q = (0, 1/5, 0), ×2, 20 cm⁻¹, 2.7 km/s, 10 ps, 8.6%; branch 4 at q = (1/7, 0, 0), ×2, 54 cm⁻¹, 4.3 km/s, 2.3 ps, 7.4%; branch 3 at q = (0, 1/5, 0), ×2, 28 cm⁻¹, 3.6 km/s, 4.8 ps, 7.1%; branch 1 at q = (0, 1/5, 0), ×2, 15 cm⁻¹, 2.2 km/s, 10 ps, 5.5%; branch 2 at q = (1/7, 0, 0), ×2, 23 cm⁻¹, 2.5 km/s, 2.8 ps, 3.0%; branch 1 at q = (0, 0, 1/3), ×2, 21 cm⁻¹, 2.4 km/s, 2.8 ps, 2.9%; branch 2 at q = (0, 0, 1/3), ×2, 25 cm⁻¹, 2.6 km/s, 2.4 ps, 2.8%; branch 1 at q = (0, 1/5, 1/3), ×4, 20 cm⁻¹, 2.2 km/s, 2.0 ps, 2.7%. The modes nearest Γ also stand for the longer waves that the mesh misses, so their shares, and those of the lowest frequencies, depend on the mesh. The four-phonon rates are sampled at random, so the lifetime and share of a mode that is scattered mostly that way can be far off.", "It would be 35% higher without four-phonon scattering, 1% higher with one isotope of each element, and the same by relaxation times, which treat every collision as resisting the flow. Tunnelling between modes gives 77% of it, or 0.57 W/(m K), which is left out of the shares of the heat above. Our own correction for the longest sound waves, which phono3py's mesh samples poorly, gives 4% of the conductivity. In grains of 100 nm, whose walls scatter every phonon, it is 0.73 W/(m K), or 97% as much. That includes 0.57 W/(m K) of tunnelling, which was calculated again with the walls' scattering added to the modes' widths. Of the heat in those grains, tunnelling aside, half is carried below 48 cm⁻¹ and nine tenths below 187, and the lowest three branches carry 50%. With tunnelling, the conductivity within such a grain is 0.78 W/(m K) along a, 0.66 along b and 0.76 along c. Tunnelling isn't calculated again for the mean values without four-phonon scattering and with one isotope of each element, but is held at 0.57 W/(m K).", "By the fitted force constants, the lowest optical mode at Γ is 49 cm⁻¹, with 48% of its kinetic energy on Ba, 30% on O (13% on O2) and 18% on Zn; and the lowest mode of the waves that double the cell, at q = (0, 0, 1/2), is 32 cm⁻¹, with 38% of its kinetic energy on Ba, 30% on Zn (16% on Zn1 and 14% on Zn2) and 26% on O. Under 40 cm⁻¹ the fit can be off by tens of cm⁻¹, and can hide a weak instability. A mode can be low because its atoms are heavy, so these shares needn't show which atom is held most loosely.", "At 600 K its phonons are strongly damped. Heat then also shifts their frequencies, which is left out, and can change the value by a third or more. The widths and the four-phonon share may be too high, and the conductivity too low, since the crystal has stiff bonds, with phonons up to 1401 cm⁻¹, and where such bonds swing, as in a molecular ion, this method can overstate four-phonon scattering.", "A separate calculation of its harmonic spectrum, by frozen waves, found no imaginary mode at its own wavevectors."]}, "run_times": {"this_property": ["Drawing of randomly displaced supercells: 6 s on 4 vCPUs (Intel Xeon).", "r²SCAN single point, 74 runs: from 9 s (132 atoms, 2 k-points) to 52 s (220 atoms, 4 k-points) on 16 vCPUs, summing to 26 min.", "r²SCAN DFPT permittivity and Born charges with their ground state (44 atoms, 16 k-points, further k-points of its own for the field's response): 36 s on 16 vCPUs (AMD EPYC).", "phono3py and FourPhonon, phonon Boltzmann transport with three-phonon scattering and randomly sampled four-phonon processes, after a fit of force constants to given forces (44 atoms, 105 three-phonon q-points): 18 min on 16 vCPUs (AMD EPYC).", "Together these used 12 vCPU-hours."]}}